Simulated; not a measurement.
{"formula": "Nb3V2Ru", "space_group": "Cmmm", "property": "Mössbauer parameters", "of": {"nucleus": "99Ru"}, "method": {"name": "r²SCAN", "program": "dft", "known_error": "In our tests its isomer shifts missed 11 measured ones by 0.06 mm/s on average, of a range of 1.9."}, "notes": ["The parameters are for atoms at rest. Velocities are for the γ ray of 89.4 keV. The coupling is eQVzz, for the excited level's tabulated quadrupole moment Q of +231 mb (Stone, IAEA, INDC(NDS)-0833, 2021).", "The hyperfine field rests on the calculated magnetic order, leaves out its orbital and dipolar parts, which can be as large, and isn't given as a value. In our tests on two oxides, with parallel spins, it was 0.9 and 2.9 times the measured one.", "The isomer shift is against Ru metal, from the density at the nucleus by a straight line that is fitted to the measured shifts of 11 sites. Four of those are complex ions, which we calculated in salts of our own choice. We haven't compared this nucleus's calculated couplings with measured ones.", "The gradients are those of the magnetic state, whose order, uneven filling of the orbitals or slight distortion can give a site a gradient or an asymmetry that the structure's symmetry forbids."], "caution": "The crystal's structure or ground state is in some doubt; see the notes after the results.", "structure": {"cell": {"a": 4.46, "b": 13.391, "c": 3.152}, "sites": [["Nb", "2a", 0, 0, 0], ["Nb", "4i", 0, 0.3331, 0], ["V", "4j", 0, 0.167, 0.5], ["Ru", "2c", 0.5, 0, 0.5]], "relaxed_in": "r²SCAN", "starting_structure": "a calculated one from the Alexandria database"}, "values": {"sites": {"Ru": {"isomer_shift_mm_per_s": 0.14, "quadrupole_coupling_mm_per_s": 0.45, "Vzz_1e21_V_per_m2": 5.78, "asymmetry": 0.04, "Vzz_axis": "along c", "contact_hyperfine_field_T": null}}}, "ground_state": {"method": "r²SCAN", "program": "dft", "energy_above_hull_meV_per_atom": 58, "magnetic_order": "antiferromagnetic"}, "notes_on_the_results": {"notes": ["At Ru the calculation gives a contact hyperfine field of size 7.2 T.", "By Löwdin's projections, Ru's d orbitals hold 7.30 electrons, and dxy + dx²−y² − (dxz + dyz)/2 − dz² is +0.01, with z along the axis of Vzz. These counts move charge from anions to cations, so they compare only between sites with like neighbours, and to about 0.03 electron. A positive imbalance makes Vzz more positive, but uneven p orbitals, which aren't counted, often outweigh it.", "The remaining notes are on the crystal's structure and ground state.", "Only some starts reach its moments, and DFT often gives such a metal moments that the real one lacks, so this one's may not be real."]}, "run_times": {"this_property": ["r²SCAN single point with electric field gradients, 2 runs (12 atoms, spin-polarised): 25 s (480 k-points) and 46 s (960 k-points) on 16 vCPUs (AMD EPYC).", "r²SCAN single point (12 atoms, 480 k-points, spin-polarised): 35 s on 16 vCPUs (AMD EPYC).", "Together these used 28 vCPU-minutes."]}}